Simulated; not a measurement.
{"formula": "Y2Ti2SiO9", "space_group": "C2/m", "property": "band gap under pressure", "method": {"name": "r²SCAN, from cells of slightly less and more volume with the shape and atoms relaxed, at 0 K", "program": "dft", "known_error": "In our tests of r²SCAN on nine mostly stiff crystals without moments, the gap's dE/d ln V was on average 1.0 eV from the measured one and its dE/dP 7 meV per GPa, though a soft crystal's error per GPa can be many times that."}, "notes": ["The remaining notes are on the crystal's structure and ground state.", "In a wide-gap oxide of Ti, V, Nb, Ta, Mo or W, the gap in r²SCAN is typically 0 to 15% below the measured edge of absorption, by our tests."], "caution": "Some of these results are doubtful; see the notes after them.", "structure": {"cell": {"a": 16.474, "b": 5.674, "c": 7.399, "beta": 111.08}, "sites": [["Y", "4i", 0.1045, 0, 0.6714], ["Y", "4i", 0.2139, 0, 0.3085], ["Ti", "4g", 0, 0.2412, 0], ["Ti", "4i", 0.4165, 0, 0.5454], ["Si", "4i", 0.3313, 0, 0.0046], ["O", "4h", 0, 0.2698, 0.5], ["O", "4i", 0.0112, 0, 0.1815], ["O", "4i", 0.2316, 0, 0.8721], ["O", "4i", 0.3454, 0, 0.2329], ["O", "4i", 0.4794, 0, 0.8119], ["O", "8j", 0.1256, 0.2591, 0.0485], ["O", "8j", 0.1636, 0.2525, 0.4842]], "relaxed_in": "r²SCAN", "starting_structure": "a guess, made by putting other elements into another crystal's structure, and relaxing or resizing it with learned potentials"}, "values": {"gap_slope_with_pressure_meV_per_GPa": null, "gap_slope_with_log_volume_eV": null, "least_direct_gap_slope_with_log_volume_eV": null, "hydrostatic_bulk_modulus_GPa": 159}, "ground_state": {"method": "r²SCAN", "program": "dft", "energy_above_hull_meV_per_atom": 45, "band_gap_eV": 3.08, "magnetic_order": "none"}, "notes_on_the_results": {"notes": ["With 2% less and more volume (steps of 0.02 in ln V), and the shape and atoms relaxed, the pressure changes by +3.38 and −2.98 GPa, which is a bulk modulus of 159 GPa. Each 1% of volume changes a by 0.20%, b by 0.32% and c by 0.51%, and the angles too.", "The r²SCAN gap changes by +33 meV when squeezed and by −62 meV when stretched. Those make no single slope. The squeezed side alone gives a dE/d ln V of −1.65 eV and the stretched side −3.08, and neither counts as a result.", "The least direct gap changes by +51 meV when squeezed and by −70 meV when stretched. Those make no single slope. The squeezed side alone gives a dE/d ln V of −2.56 eV and the stretched side −3.51, and neither counts as a result.", "Its elastic constants didn't settle whether the structure is mechanically stable, and these results are for it with its symmetry kept."]}, "run_times": {"this_property": ["r²SCAN relaxation in a fixed cell, 9 runs (28 atoms, 120 k-points): from 24 s (4 steps) to 35 s (7 steps) on 16 vCPUs (AMD EPYC), summing to 4.3 min.", "r²SCAN single point with band energies, 3 runs (28 atoms, 36 k-points): from 11 s to 13 s (both of those: bands at 49 k-points) on 16 vCPUs, summing to 35 s.", "Together these used 79 vCPU-minutes."]}}